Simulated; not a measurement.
{"formula": "Sr2(CN2)Cl2", "space_group": "C2/m", "property": "orbital make-up of the electronic states", "method": {"name": "r²SCAN, with Löwdin's projections of the states", "program": "our DFT code", "known_error": "In our tests on 61 crystals, our DFT code and VASP agreed within 0.05 eV on a centre and 1 point on a share nine times in ten, but another choice of orbitals often changes a share by 10 to 60% of itself, and typically moves a centre by 0.1 eV, or by 0.3 for an early metal's d and 0.7 for a metal's p."}, "notes": ["Our DFT code projects the states on free atoms' orbitals, made orthogonal by Löwdin's method, and our own script averages over energy, so counts and shares are approximate.", "A shell's centre is the mean energy of the middle 80% of its filled states, over all its element's atoms, and its marks are the means around their 10% and 90% points. Its count includes its share of the bonds, so a formally empty shell has one too.", "What a shell has below the lowest energy that is counted, as in the 2s bands of N, O and F, is left out, so its count can be short.", "Energies are from the valence-band top, and states are counted down to −12 eV. A shell may have gaps between its marks, so its centre is a mean and needn't be a level. Weight in a distant band can pull a mark far out, and the centre too.", "The shares of the highest filled and the lowest empty state are means over any states that are degenerate with them. Those within 0.3 eV can differ, since a flatter band nearby can outweigh that state.", "The empty d shell of Sr is projected on for the shares, and not for the counts.", "The d shell of Sr is wide enough to take in part of the neighbours' states, so its weight in the filled states can be too high.", "The remaining notes are on the crystal's structure and ground state.", "The gap in r²SCAN is typically 20 to 30% too narrow, by our tests."], "caution": "Some of these results are doubtful; see the notes after them.", "structure": {"cell": {"a": 9.655, "b": 4.267, "c": 7.275, "beta": 97.98}, "sites": [["Sr", "4i", 0.3179, 0, 0.2284], ["C", "2a", 0, 0, 0], ["N", "4i", 0.1151, 0, 0.946], ["Cl", "4i", 0.37, 0, 0.6488]], "relaxed_in": "r²SCAN", "starting_structure": "a measured one from the Crystallography Open Database"}, "values": {"filled_shells": {"C 2p": {"electrons_per_atom": 1.9, "centre_eV": -4.21, "lower_mark_eV": -4.4, "upper_mark_eV": -3.5}, "N 2p": {"electrons_per_atom": 4.1, "centre_eV": -2.36, "lower_mark_eV": -4.9, "upper_mark_eV": -0.1}, "Cl 3p": {"electrons_per_atom": 5.8, "centre_eV": -2.37, "lower_mark_eV": -3.1, "upper_mark_eV": -1.9}}, "shares_within_0.3_eV_of_the_valence_band_top_percent": {"N 2p": 88, "Sr 4d": 7, "Cl 3p": 2, "the rest": 3}, "shares_within_0.3_eV_of_the_conduction_band_bottom_percent": {"Sr 4d": 8, "Cl 3p": 1, "C 2p": 1, "the rest": 90}, "shares_of_the_highest_filled_state_percent": {"N 2p": 87, "Cl 3p": 7, "Sr 4d": 3, "the rest": 3}, "shares_of_the_lowest_empty_state_percent": {"Sr 4d": 5, "the rest": 95}}, "ground_state": {"method": "r²SCAN", "program": "our DFT code", "energy_above_hull_meV_per_atom": 0, "magnetic_order": "none"}, "notes_on_the_results": {"notes": ["The rest of the states lies in shells that aren't named, such as most elements' outer s, or in no orbital, as between the atoms. At the conduction-band bottom it is so large that the named shells are a poor description. Most metals' empty p shells aren't projected on, so their neighbours' counts and shares take in part of that weight."]}, "run_times": {"this_property": ["Our DFT code, r²SCAN single point with density of states, 2 runs (7 atoms, 196 k-points, 1,568-point k-mesh for the density of states): 13 to 16 s each on 16 vCPUs (AMD EPYC).", "Of these, the runs added for the analysis of the shells (methods run: r²SCAN) used 4.3 vCPU-minutes.", "Of these, the runs added for the analysis of the band edges (methods run: r²SCAN) used 3.5 vCPU-minutes.", "A calculation may also rest on runs that weren't added for it."]}}